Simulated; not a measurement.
{"material": "amorphous SiO₂/largely crystalline HfO₂ with an oxide layer of 75% In and 25% Sr", "family": "dipole layers between amorphous silica and largely crystalline hafnia", "design": {"dopant": "In", "codopant": "Sr", "share": 25}, "added_cations_1e14_per_cm2": {"In": 5.44, "Sr": 1.81}, "method": "Learned potentials made this structure. NEP89 quenched the two films, and PET-MAD relaxed them, and then, with every mass set to 25 u, melted the middle of the stack at 5000 K, held it at 3200 K for 4.5 ps, cooled it to 1400 K in 9 ps and then to 100 K, and relaxed it. r²SCAN at 500 eV (PAW, Γ point, dipole correction) then relaxed it for up to 12 steps, towards 0.12 eV/Å. Atoms tagged 0 stayed where the potentials put them, and those tagged 2 moved as one body. The undoped stacks' and crystalline oxides' values were calculated beforehand in the DFT code, with the same PAW files. A threshold shift is the vacuum step of a blank, which is the same stack with a layer of HfO₂, less this stack's.", "check_against_measurements": "This method missed its check: for six elements, differences between mean shifts were 0.32 V off, where 0.25 was allowed and predicting no change gives 0.44. That supports a large change's direction, and not its size. The other quantities are unchecked. No measured shift was compared for In. Measured with Sr alone, in other stacks: the most negative of five caps of unknown dose (Kirsch et al., Applied Physics Letters, 2008), whose shifts were 0.25 to 0.6 V in size (Sivasubramani et al., VLSI Symposium 2007).", "limits": "There is no silicon channel, gate metal or fixed charge, and the layer was put at the interface by hand. The potentials have no explicit long-range electrostatics. PET-MAD's energies favour large dipoles more than r²SCAN's do, so it probably exaggerates differences between layers. The slab's free faces can set its gap. The melt's height is fixed by an assumed volume for each oxide, which the added thickness mostly repeats.", "note": "This is one small glass. Its step scatters from glass to glass by 0.6 to 1.2 V, depending on the layer, so only the mean of many is a prediction. A state's shares are as the DFT code divides it among the atoms, and another division would give other shares.", "zero_of_the_shifts": "The blank only adds HfO₂ to HfO₂, which should shift nothing, yet its vacuum step lies 0.26 ± 0.05 V from that of the stack with no layer, for an unknown cause. So the zero of these shifts is unsure by about that much, and those from the blank were mostly more negative than the measured ones.", "threshold_shift_of_all_cells_V": {"mean": -0.549, "standard_error": 0.076, "cells": 127, "mean_from_the_stack_with_no_layer": -0.278}, "r2SCAN": {"vacuum_step_hafnia_less_silica_eV": -1.098, "slab_gap_eV": 3.208, "highest_filled_state_shares": {"Si": 0.0, "O": 0.95, "Hf": 0.03, "In": 0.01, "Sr": 0.0}, "lowest_empty_state_shares": {"Si": 0.02, "O": 0.55, "Hf": 0.08, "In": 0.34, "Sr": 0.0}, "threshold_shift_V": -0.877, "largest_force_left_eV_per_angstrom": 0.057, "dopants": {"In": {"effective_coordination_number": 4.93, "oxygen_bond_angstrom": 2.144, "share_of_its_oxygens_on_Si": 0.33, "share_of_its_oxygens_on_Hf": 0.71}, "Sr": {"effective_coordination_number": 6.85, "oxygen_bond_angstrom": 2.613, "share_of_its_oxygens_on_Si": 0.5, "share_of_its_oxygens_on_Hf": 0.79}}, "Si_O_Si_bridges": 41, "oxygens_on_one_Si": 14, "O_O_bonds": 0}, "structure_from_the_learned_potentials": {"cell_angstrom": [10.5, 10.5, 29.0], "elements": "Si Si O O O Si O Si Si O O Si O O Si O O O O O O Si O O Si Si Si Si O O O Si O O O O Si O Si O O O O O Si O O O Si O O Si O Si O O Si O O O Si O Si O O O O O Si O Si O O O O Hf O Hf O Hf O O Hf O Hf Hf O O Hf O O O Hf O Hf O Hf O O O Hf O Hf O Hf Hf O Hf O O O O O O O O O O O O Hf O O O O Hf Hf O O Hf O O O Hf Hf Hf O Hf O O Hf O O O O In In Sr O O O In O O Sr O O O O In In In O", "tags": "0110110001000111101101101011110110011101111111001001001110100000110001002121111122221222211212122111112211122121112121212212121212222122211122111111111111111111111", "positions_angstrom": [[5.265, 9.789, 6.25], [7.592, 5.751, 9.331], [3.296, 3.879, 12.298], [4.364, 3.748, 6.655], [8.719, 5.244, 10.496], [1.764, 3.449, 12.177], [2.082, 4.79, 7.305], [4.171, 7.804, 8.263], [0.012, 1.104, 6.977], [5.368, 7.87, 12.289], [4.382, 6.175, 7.982], [0.307, 8.926, 5.985], [2.952, 1.602, 7.46], [0.449, 9.999, 14.453], [8.558, 9.306, 11.114], [6.966, 9.731, 11.075], [6.701, 9.807, 14.285], [5.263, 8.869, 7.627], [9.723, 2.808, 10.857], [1.842, 9.81, 12.06], [6.665, 4.502, 8.775], [5.174, 7.137, 10.869], [1.8, 2.936, 9.189], [0.81, 10.486, 6.088], [1.641, 9.268, 13.58], [8.231, 9.89, 6.222], [0.831, 6.88, 14.804], [7.973, 2.477, 14.304], [1.813, 1.894, 11.757], [5.592, 4.888, 13.296], [0.596, 0.721, 8.475], [8.568, 1.747, 11.191], [1.191, 3.489, 13.682], [3.448, 6.298, 5.614], [4.139, 8.991, 5.324], [8.794, 8.594, 12.565], [2.716, 0.562, 11.513], [7.448, 2.108, 10.064], [2.056, 1.378, 8.793], [1.251, 7.665, 13.454], [9.106, 8.366, 9.856], [1.278, 7.798, 16.083], [6.658, 6.733, 10.257], [4.355, 5.792, 11.096], [10.077, 4.285, 10.365], [4.213, 0.498, 12.12], [1.498, 8.148, 5.194], [10.365, 4.466, 8.781], [1.97, 3.931, 15.024], [6.758, 9.815, 5.563], [2.825, 8.132, 7.405], [6.267, 3.128, 9.637], [8.307, 6.558, 8.074], [2.994, 7.885, 5.797], [4.289, 8.035, 9.846], [2.826, 0.493, 9.88], [4.724, 4.503, 11.995], [8.932, 0.849, 6.614], [9.246, 0.291, 11.018], [9.318, 9.075, 5.296], [3.603, 5.219, 6.875], [0.397, 2.699, 6.866], [4.455, 2.186, 7.261], [5.073, 0.924, 6.424], [5.59, 3.53, 11.036], [0.878, 4.554, 11.31], [5.297, 2.321, 8.66], [10.45, 8.149, 7.403], [1.056, 3.74, 7.975], [8.808, 1.336, 15.208], [9.045, 8.014, 8.233], [8.076, 9.159, 7.655], [2.03, 5.684, 23.746], [2.987, 9.512, 14.451], [9.025, 5.684, 23.743], [8.73, 5.453, 16.271], [9.151, 9.845, 19.853], [7.232, 0.064, 19.176], [5.364, 9.876, 20.134], [7.291, 3.491, 18.664], [9.018, 2.874, 23.802], [2.024, 0.433, 23.752], [0.276, 1.725, 23.38], [0.28, 0.472, 21.797], [5.404, 4.661, 15.368], [9.032, 9.562, 22.283], [9.03, 0.435, 23.754], [0.276, 3.198, 21.994], [3.777, 6.973, 23.378], [7.058, 5.978, 15.378], [7.387, 8.409, 18.685], [5.527, 8.123, 23.806], [7.051, 6.6, 19.758], [5.523, 0.433, 23.739], [3.679, 8.715, 19.327], [7.285, 0.466, 21.796], [2.028, 4.311, 22.275], [8.373, 1.615, 18.445], [5.059, 7.115, 19.552], [0.85, 2.024, 18.496], [2.618, 2.618, 17.704], [6.23, 1.889, 19.572], [9.023, 4.309, 22.277], [7.263, 5.72, 21.796], [9.433, 8.321, 18.126], [4.386, 1.429, 20.084], [3.564, 3.722, 15.166], [5.52, 4.313, 22.279], [2.03, 2.875, 23.803], [2.978, 4.709, 17.72], [2.027, 8.126, 23.804], [8.879, 3.769, 17.276], [10.126, 6.333, 17.727], [5.787, 4.646, 20.048], [7.282, 8.444, 21.994], [8.986, 4.324, 20.076], [5.522, 5.681, 23.757], [9.191, 7.077, 19.943], [3.765, 0.464, 21.791], [8.664, 8.502, 16.307], [5.528, 9.555, 22.275], [5.52, 2.874, 23.803], [3.242, 0.607, 18.813], [3.778, 8.44, 21.986], [2.007, 9.428, 20.242], [3.772, 1.724, 23.372], [3.716, 5.269, 19.561], [3.774, 3.188, 21.978], [4.586, 6.293, 16.02], [7.276, 6.973, 23.38], [0.28, 8.444, 21.984], [0.282, 5.721, 21.791], [7.27, 3.194, 21.984], [10.471, 5.554, 19.642], [0.28, 6.977, 23.374], [2.029, 9.561, 22.277], [3.782, 5.717, 21.795], [5.723, 9.787, 12.585], [3.394, 1.283, 16.375], [2.547, 6.963, 19.08], [7.273, 1.727, 23.374], [9.032, 8.123, 23.806], [5.94, 3.444, 17.098], [3.72, 3.114, 19.342], [1.831, 4.667, 20.217], [0.544, 0.292, 19.587], [8.866, 9.684, 14.535], [6.117, 8.22, 16.381], [6.369, 2.456, 14.677], [8.563, 3.96, 14.541], [8.055, 1.95, 12.725], [9.862, 1.99, 16.954], [7.406, 5.625, 18.097], [9.808, 6.379, 14.757], [7.96, 6.123, 13.029], [1.181, 3.15, 16.221], [6.327, 0.009, 17.387], [1.77, 5.563, 15.125], [0.374, 9.851, 17.67], [5.491, 1.45, 16.251], [2.798, 6.661, 16.927], [2.162, 9.882, 16.347], [3.652, 8.731, 17.358]]}, "structure_after_r2SCAN": {"cell_angstrom": [10.5, 10.5, 29.0], "elements": "Si Si O O O Si O Si Si O O Si O O Si O O O O O O Si O O Si Si Si Si O O O Si O O O O Si O Si O O O O O Si O O O Si O O Si O Si O O Si O O O Si O Si O O O O O Si O Si O O O O Hf O Hf O Hf O O Hf O Hf Hf O O Hf O O O Hf O Hf O Hf O O O Hf O Hf O Hf Hf O Hf O O O O O O O O O O O O Hf O O O O Hf Hf O O Hf O O O Hf Hf Hf O Hf O O Hf O O O O In In Sr O O O In O O Sr O O O O In In In O", "tags": "0110110001000111101101101011110110011101111111001001001110100000110001002121111122221222211212122111112211122121112121212212121212222122211122111111111111111111111", "positions_angstrom": [[5.265, 9.789, 6.25], [7.584, 5.75, 9.314], [3.258, 3.738, 12.144], [4.364, 3.748, 6.655], [8.698, 5.248, 10.477], [1.708, 3.364, 12.051], [2.082, 4.79, 7.305], [4.171, 7.804, 8.263], [0.012, 1.104, 6.977], [5.358, 7.792, 12.252], [4.382, 6.175, 7.982], [0.307, 8.926, 5.985], [2.952, 1.602, 7.46], [0.334, 9.962, 14.278], [8.502, 9.31, 11.053], [6.914, 9.728, 10.958], [6.548, 9.81, 14.168], [5.263, 8.869, 7.627], [9.71, 2.824, 10.878], [1.735, 9.726, 11.892], [6.665, 4.502, 8.775], [5.128, 7.074, 10.831], [1.814, 2.938, 9.18], [0.81, 10.486, 6.088], [1.498, 9.175, 13.401], [8.231, 9.89, 6.222], [0.624, 6.818, 14.598], [7.79, 2.429, 14.155], [1.716, 1.806, 11.632], [5.443, 4.876, 13.215], [0.596, 0.721, 8.475], [8.554, 1.733, 11.111], [1.085, 3.374, 13.528], [3.448, 6.298, 5.614], [4.139, 8.991, 5.324], [8.68, 8.597, 12.506], [2.638, 0.484, 11.434], [7.504, 2.11, 9.929], [2.056, 1.378, 8.793], [1.037, 7.598, 13.244], [9.097, 8.346, 9.845], [1.041, 7.744, 15.878], [6.627, 6.713, 10.233], [4.306, 5.719, 10.976], [10.057, 4.296, 10.358], [4.108, 0.438, 12.094], [1.498, 8.148, 5.194], [10.365, 4.466, 8.781], [1.795, 3.887, 14.872], [6.758, 9.815, 5.563], [2.825, 8.132, 7.405], [6.293, 3.118, 9.603], [8.307, 6.558, 8.074], [2.994, 7.885, 5.797], [4.263, 8.032, 9.846], [2.852, 0.449, 9.815], [4.66, 4.432, 11.894], [8.932, 0.849, 6.614], [9.224, 0.275, 10.954], [9.318, 9.075, 5.296], [3.603, 5.219, 6.875], [0.397, 2.699, 6.866], [4.455, 2.186, 7.261], [5.073, 0.924, 6.424], [5.646, 3.49, 11.022], [0.89, 4.559, 11.24], [5.297, 2.321, 8.66], [10.45, 8.149, 7.403], [1.056, 3.74, 7.975], [8.63, 1.291, 15.053], [9.045, 8.014, 8.233], [8.076, 9.159, 7.655], [1.768, 5.619, 23.51], [2.84, 9.352, 14.283], [8.763, 5.619, 23.506], [8.535, 5.374, 16.098], [8.913, 9.769, 19.641], [6.982, 0.005, 18.968], [5.104, 9.829, 19.91], [7.074, 3.416, 18.49], [8.756, 2.809, 23.566], [1.762, 0.368, 23.516], [0.014, 1.66, 23.144], [0.018, 0.407, 21.56], [5.219, 4.635, 15.261], [8.77, 9.498, 22.046], [8.768, 0.37, 23.518], [0.013, 3.133, 21.758], [3.515, 6.908, 23.142], [6.87, 5.949, 15.234], [7.148, 8.353, 18.467], [5.265, 8.058, 23.569], [6.809, 6.538, 19.536], [5.261, 0.368, 23.502], [3.433, 8.659, 19.112], [7.023, 0.401, 21.56], [1.766, 4.246, 22.038], [8.16, 1.545, 18.282], [4.814, 7.066, 19.326], [0.637, 2.012, 18.327], [2.405, 2.57, 17.502], [5.988, 1.829, 19.366], [8.76, 4.244, 22.04], [7.001, 5.655, 21.56], [9.205, 8.276, 17.936], [4.138, 1.401, 19.874], [3.386, 3.676, 15.044], [5.258, 4.248, 22.042], [1.768, 2.811, 23.567], [2.734, 4.681, 17.508], [1.765, 8.061, 23.568], [8.675, 3.697, 17.122], [9.908, 6.284, 17.519], [5.554, 4.598, 19.821], [7.02, 8.379, 21.757], [8.737, 4.254, 19.862], [5.26, 5.616, 23.52], [8.94, 7.005, 19.722], [3.503, 0.399, 21.555], [8.459, 8.454, 16.118], [5.266, 9.49, 22.039], [5.258, 2.809, 23.567], [3.01, 0.608, 18.581], [3.516, 8.375, 21.749], [1.751, 9.394, 20.0], [3.51, 1.659, 23.136], [3.479, 5.227, 19.34], [3.512, 3.123, 21.741], [4.386, 6.263, 15.875], [7.014, 6.908, 23.144], [0.018, 8.379, 21.747], [0.02, 5.656, 21.555], [7.008, 3.129, 21.747], [10.233, 5.476, 19.418], [0.018, 6.912, 23.138], [1.767, 9.497, 22.04], [3.519, 5.652, 21.558], [5.648, 9.745, 12.458], [3.135, 1.226, 16.127], [2.293, 6.918, 18.878], [7.011, 1.662, 23.138], [8.77, 8.059, 23.57], [5.728, 3.359, 16.912], [3.518, 3.092, 19.117], [1.582, 4.593, 19.985], [0.284, 0.266, 19.37], [8.738, 9.671, 14.421], [5.896, 8.194, 16.188], [6.186, 2.404, 14.484], [8.373, 3.91, 14.403], [7.921, 1.896, 12.593], [9.66, 1.924, 16.798], [7.185, 5.552, 17.895], [9.608, 6.311, 14.571], [7.758, 6.144, 12.919], [0.96, 3.141, 16.057], [6.075, -0.02, 17.19], [1.59, 5.517, 14.89], [0.115, 9.85, 17.436], [5.238, 1.39, 16.009], [2.572, 6.63, 16.725], [1.926, 9.853, 16.119], [3.406, 8.698, 17.154]]}, "run_times": ["melt and quench of 2 cells with the learned potential PET-MAD, 64 runs (163 atoms): 2,027 to 4,912 s each on 4 vCPUs (AMD EPYC, Intel Xeon).", "r²SCAN relaxation, 127 runs (163 atoms): 136 to 1,043 s each on 16 vCPUs (AMD EPYC, Intel Xeon).", "HSE06 single point, 4 runs (163 atoms): 420 to 833 s each on 16 vCPUs (AMD EPYC, Intel Xeon)."]}